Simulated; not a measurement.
{"formula": "Sr2AcNpN4", "space_group": "P2/m", "property": "magnetic ground state among collinear orders", "method": {"name": "r²SCAN", "program": "dft", "known_error": "On compounds of Ce, Yb and the actinides in our tests, it told rightly whether a magnet has a net moment or is an antiferromagnet in 29 of 41, and gave moments to 30 of 43 that have no magnetic order."}, "notes": ["The moments are spins alone, and a site's is that within a sphere whose radius is about 0.4 of its atom's shortest bond.", "A label such as N1 counts that element's sites, in the structure's order.", "The values with spin–orbit coupling rest on a further run, with no atom moved and the spins started along c. All the others leave it out. A small change in an actinide's spin doesn't show that the coupling matters little.", "A partly filled 5f shell has several states in r²SCAN, and a calculation can end in one that is up to 0.1 eV per atom above the lowest, with another gap and another ranking of the magnetic orders.", "The moments on neptunium are the spins alone, without the orbital moment, which opposes the spin and is usually as large or larger. The real moments on neptunium, and their order, may be quite different, or they may vanish.", "r²SCAN puts the filled 5f levels of neptunium too high and the empty ones too low, so the real gap may be much wider than r²SCAN's.", "The ground state's two gaps alone don't show whether spin–orbit coupling has inverted the bands.", "With spin–orbit coupling a gap in r²SCAN is usually too narrow, unless the bands are inverted, so it needn't be nearer the real one than the gap without."], "caution": "Some of these results are doubtful; see the notes after them.", "values": {"magnetic_order": "antiferromagnetic", "kind_of_order_is_decided_in_this_method": true, "net_moment_μB_per_formula_unit": 0.0, "site_moments_μB": {"Np": [1.91, -1.91], "N1": [0.1, -0.1], "N2": [0.06, -0.06]}, "with_spin_orbit": {"sizes_of_spin_moments_μB": {"Np": 1.78}}, "without_it_on_the_same_k_points": {"sizes_of_spin_moments_μB": {"Np": 1.91}}, "list_of_orders": [{"order": "the ground state's order (spins opposed in none of the Np–Np pairs at 3.73 Å, none at 6.38 Å and all at 6.46 Å)", "energy_meV_per_magnetic_atom": -1.1}, {"order": "spins opposed in none of the Np–Np pairs at 3.73 Å, half at 6.38 Å and all at 6.46 Å", "energy_meV_per_magnetic_atom": -0.8}, {"order": "spins opposed in none of the Np–Np pairs at 3.73 Å, all at 6.38 Å and all at 6.46 Å", "energy_meV_per_magnetic_atom": -0.4}, {"order": "spins opposed in none of the Np–Np pairs at 3.73 Å, all at 6.38 Å and none at 6.46 Å", "energy_meV_per_magnetic_atom": -0.3}, {"order": "parallel spins", "energy_meV_per_magnetic_atom": 0}, {"order": "spins opposed in all of the Np–Np pairs at 3.73 Å, none at 6.38 Å and none at 6.46 Å", "energy_meV_per_magnetic_atom": 16.5}]}, "structure": {"cell": {"a": 6.384, "b": 3.733, "c": 6.463, "beta": 109.69}, "sites": [["Sr", "1a", 0, 0, 0], ["Sr", "1f", 0, 0.5, 0.5], ["Ac", "1e", 0.5, 0.5, 0], ["Np", "1g", 0.5, 0, 0.5], ["N", "2m", 0.3036, 0, 0.7059], ["N", "2n", 0.2761, 0.5, 0.2693]], "relaxed_in": "r²SCAN", "starting_structure": "a calculated one from the Alexandria database"}, "ground_state": {"method": "r²SCAN", "program": "dft", "energy_above_hull_meV_per_atom": 55}, "notes_on_the_results": {"notes": ["By their coarse meshes of k-points, the list's energies can be several meV off.", "Spins are parallel out to 6.38 Å, and opposed in all of the Np–Np pairs at 6.46 Å and in 1/3 at 7.40 Å. The spins form alternating (001) layers, 6.1 Å apart.", "This is the lowest state found from 14 collinear starts. The list's distances and energies, per Np, are from rougher runs with fewer k-points, on the structure relaxed from parallel spins. With the full k-points, and relaxed only where that promised a gain, this state lies 1.1 meV per Np below parallel spins. Relaxing this order promised next to no gain, so its structure is the one to which the parallel start relaxed. The list leaves out further states, from −0.3 up."]}}